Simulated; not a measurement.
{"what": "Modifying a surface, as before an etch: H replaced by Br, on 4H-SiC(0001), with one H on each top Si atom", "coverage": "6 exchanges in the cell, which is 6.1 per nm², or 1/2 for each (1×1) cell of the unreconstructed face", "series": "The coverage changes, through 1, 3, 6, 9 and 12 in the cell.", "method": "Plane-wave PAW DFT in our DFT code, with a smooth cutoff centred on 570 eV, a Γ-centred 3×3 mesh, a dipole correction, and Gaussian smearing of 0.02 eV, extrapolated to zero. Slabs and gases were relaxed in r²SCAN+rVV10. RPBE, rev-vdW-DF2 and HSE06 are single points on the r²SCAN+rVV10 structures and lattice, and of those only rev-vdW-DF2 has dispersion. The cell keeps the untreated lattice, so a modified layer can be strained. Energies have no zero-point, thermal or spin–orbit terms, and none is a barrier. Each slab's energy had a search for lower electronic states, spin-polarised ones included (a lighter one in HSE06). Each gas is the lowest of a few shapes, in each functional's own lowest spin, which needn't be the measured ground state.", "starting_surface": "C₄₈H₂₄Si₄₈, over 98.3 Å². The slab was cut from the bulk crystal, with 4 bilayers and an H-capped back. The lowest bilayer and its H are held. It ends on a hexagonally stacked bilayer, which is one of this polytype's two sorts of terrace.", "search": "Basin hopping with short anneals, on the learned potentials PET-MAD-XS and PET-MAD-S (1.6), which have no spin, tried 11,700 structures, with the added atoms on the surface, in its bonds and beneath it. The lowest structures at a lower coverage (repeated at other sites) and with other added elements were also tried here, first on a learned potential. The surface's own atoms could move, but none was added or lost beyond the exchange, which fixes only the net composition. A structure didn't count if a molecule had come off (but for a hydride that hydrogen bonds hold), if two like added atoms had bonded, if one lay among the held atoms, or if it stood over 6 Å above the starting top. DFT calculated 16 of them and relaxed 6, with PET-MAD-S choosing the optimiser's steps. The lowest in this cell needn't be the real surface's form, nor one that it can reach.", "known_errors": "This kind's check against measurements passed for structures, and missed for energies and levels. In r²SCAN+rVV10, 25 bond lengths of adatoms on metals, Si and Ge were off by a mean 1.3% (0.03 Å), and the commonest site was right in all 30 layers, though for I on Ni(100) the lowest structure was a rebuilt one, and not the measured overlayer. It overbound H, O, Cl and I on metals by a mean 12% of the bond to the free atom (0.41 eV in 14 cases, against a mark of 8%), and by 28% in the four with a halogen. On those 14, rev-vdW-DF2 erred by 12% and RPBE by 5%. They take the lowest calculated coverage, which can be below the measured one. In r²SCAN+rVV10, eight changes of a work function, ionisation energy or electron affinity were off by a mean 38% (0.51 eV, against a mark of 25%), and 11 of 12 measured signs were right. The largest error was 87% (2.6 eV), for O on diamond, where the search found a rebuilt layer that the real surface needn't have. No binding energy was checked on a semiconductor. Against nine measured enthalpies of reactions among main-group gases, the bare electronic energies were off by a mean 2% (0.16 eV) in r²SCAN+rVV10, 8% in RPBE, 5% in rev-vdW-DF2 and 2% in HSE06. Against four of tungsten's fluorides, which also lack spin–orbit coupling, r²SCAN+rVV10 overbound by a mean 7% (0.9 eV). Removal energies haven't been checked against measurements, and aren't etch rates. They can jump by several eV between coverages, with how well the hole heals. Of about 1,600 whose remaining atoms another calculation also reached, a fifth were over 10% lower with the rest in its lowest known form. RPBE's removal energies can be far below the others'. In one test each on Si, TiN and HfO₂, relaxing the slabs in RPBE at its own volume raised them by 1, 5 and 19% (up to 0.65 eV), which closed under a fifth of that difference. A second search, twice as hard and from another seed, ended over 0.05 eV a cell above or below the first in 3 of 78 plain overlayers, and in 33 of 76 rebuilt layers. Those 33 differed by a median 3% of the mean reaction energy (0.04 eV), and four by over 10%. On the same structures and one k-point, VASP differed from our DFT code by a mean 0.7% in both 173 reaction energies (0.01 eV) and 100 removal energies (0.03 eV).", "lowest_structure_in_r²SCAN+rVV10": "The added atoms lie on the surface, and break none of its back bonds.", "reaction_energies_eV (negative is downhill)": [{"reaction": "H(surface) + HBr(g) → Br(surface) + H₂(g)", "mean_from_the_starting_surface": {"r²SCAN+rVV10": -0.74, "RPBE": -0.29, "rev-vdW-DF2": -0.71, "HSE06": -0.45}, "methods_on_its_sign": "they agree", "mean_from_3_to_6_in_the_cell": {"r²SCAN+rVV10": -0.53, "RPBE": -0.03, "rev-vdW-DF2": -0.5, "HSE06": -0.23}}, {"reaction": "H(surface) + 1/2 Br₂(g) → Br(surface) + 1/2 H₂(g)", "mean_from_the_starting_surface": {"r²SCAN+rVV10": -1.27, "RPBE": -0.76, "rev-vdW-DF2": -1.15, "HSE06": -1.0}, "methods_on_its_sign": "they agree"}], "taking_off_an_atom": {"about": "The energy to take one atom of the surface into the gas, alone or with ligands from within 5 Å. PET-MAD-S ranked up to 12 unlike atoms that have enough within that reach, mostly with only their own and the nearest others, and DFT relaxed what the easiest of those left behind. That had no further search, so each value is an upper bound on its reaction's energy in this cell. A lone atom was taken from a modified site. Bonds and moves are net changes, since a like atom can drop into the hole. Only these products were tried.", "from_this_surface": [{"leaves_as": "SiBr(g)", "its_unpaired_electrons_in_r²SCAN+rVV10": 1, "energy_eV": {"r²SCAN+rVV10": 7.7, "RPBE": 6.01, "rev-vdW-DF2": 7.34, "HSE06": 7.21}, "methods_on_the_sign": "they agree", "bonds_cut": {"C–Si": 3, "Si–H": 1, "Si–Br": 1}, "net_bonds_gained_by_the_rest": {"C–H": 1}, "its_ligands": "It had none of its 1 ligand, and took 1 from other atoms.", "atoms_tried": 3, "largest_move_of_the_rest_Å": 1.95}, {"leaves_as": "SiBr₄(g)", "its_unpaired_electrons_in_r²SCAN+rVV10": 0, "energy_eV": {"r²SCAN+rVV10": 8.75, "RPBE": 6.03, "rev-vdW-DF2": 8.48, "HSE06": 7.74}, "methods_on_the_sign": "they agree", "bonds_cut": {"C–Si": 3, "Si–H": 1, "Si–Br": 4}, "net_bonds_gained_by_the_rest": {"C–H": 1}, "its_ligands": "It had none of its 4 ligands, and took 4 from other atoms.", "atoms_tried": 1, "largest_move_of_the_rest_Å": 1.91}, {"leaves_as": "CBr₄(g)", "its_unpaired_electrons_in_r²SCAN+rVV10": 0, "energy_eV": {"r²SCAN+rVV10": 14.72, "RPBE": 11.35, "rev-vdW-DF2": 13.66, "HSE06": 13.66}, "methods_on_the_sign": "they agree", "bonds_cut": {"C–Si": 4, "Si–Br": 4}, "net_bonds_gained_by_the_rest": {"Si–Si": 3}, "its_ligands": "It had none of its 4 ligands, and took 4 from other atoms.", "atoms_tried": 1, "largest_move_of_the_rest_Å": 0.94}], "from_the_starting_surface": [{"leaves_as": "SiH(g)", "its_unpaired_electrons_in_r²SCAN+rVV10": 1, "energy_eV": {"r²SCAN+rVV10": 8.94, "RPBE": 7.86, "rev-vdW-DF2": 8.6, "HSE06": 8.72}, "methods_on_the_sign": "they agree", "bonds_cut": {"C–Si": 3, "Si–H": 2}, "net_bonds_gained_by_the_rest": {"C–H": 1}, "its_ligands": "It had 1 of its 1 ligand, but by the net change it left 1 of those behind, and took 1 from other atoms.", "atoms_tried": 1, "largest_move_of_the_rest_Å": 1.93}]}, "the_modified_layer": {"about": "All in r²SCAN+rVV10, as means over each group. For the surface's own atoms, two numbers are the values before and after the modification. Bonds are judged by distance. A back bond joins two of the starting surface's atoms, other than H and terminal groups, and counts as broken once it's 25% longer or another atom has gone into it. ICOHP (more negative for a stronger covalent bond, and not a bond energy) and the bond order ICOBI come from our DFT code's own, still provisional projection, and compare only between bonds of the same elements. Bader's charges are left out where their basins are in doubt. Löwdin's depend on the projection, and show only trends.", "added_atoms": [{"atoms": "6 Br, bonded to 1 Si", "height_over_those_Å": 2.22, "Bader_charge_e": -0.69, "Löwdin_charge_e": -0.17, "Br–Si": {"length_Å": 2.23, "ICOHP_eV": -6.6, "ICOBI": 0.89}}], "lowest_and_highest_added_atom_over_the_starting_top_Å": [0.73, 0.73], "mean_distance_to_the_nearest_like_added_atom_Å": {"Br": 3.35}, "the_surface's_atoms": [{"atoms": "6 Si, bonded to 1 Br of the added atoms", "rise_Å": 0.0, "Bader_charge_e": [2.87, 2.85], "change_of_Löwdin_charge_e": 0.08, "back_bonds_an_atom": {"before": 3.0, "kept": 3.0}, "kept_back_bonds": {"to": "C", "length_Å": [1.879, 1.875], "ICOHP_eV": [-7.02, -7.11], "ICOBI": [0.842, 0.826]}}], "broken_back_bonds_in_the_cell": 0}, "levels_eV": {"about": "The edges are the highest filled and lowest empty levels on the mesh, from the vacuum over the top face. The whole slab's are often states of its untreated back, so the upper half's take only levels with a third or more of their weight above about the starting slab's middle, and can jump by 1 eV or more as a level crosses that share. They are a thin slab's, which may be surface states, and aren't the bulk's ionisation energy or electron affinity.", "edges": {"r²SCAN+rVV10": {"before": {"whole_slab": [-6.13, -3.29], "upper_half": [-6.39, -3.29]}, "after": {"whole_slab": [-6.6, -3.82], "upper_half": [-6.67, -3.82]}}, "HSE06": {"before": {"whole_slab": [-6.5, -3.08], "upper_half": [-6.76, -3.08]}, "after": {"whole_slab": [-7.02, -3.65], "upper_half": [-7.14, -3.65]}}}, "rise_of_the_vacuum_level_over_the_held_atoms'_potential": {"r²SCAN+rVV10": 0.48, "RPBE": 0.39, "rev-vdW-DF2": 0.41, "HSE06": 0.53}}, "other_structures": {"others_that_r²SCAN+rVV10_relaxed_to_within_0.01_to_0.2_eV_a_cell": 2, "some_with_other_sites_or_bonds (which needn't be the next lowest)": [{"r²SCAN+rVV10_energy_above_this_one_eV_a_cell": 2.18, "added_atoms": "6 Br bonded to 1 Si. Broken bonds of the surface's own: 1. New ones: 1."}]}, "structure": {"about": "Relaxed in r²SCAN+rVV10, in Cartesian Å, and without its 78 deepest atoms.", "cell": [[10.652, 0.0, 0.0], [-5.326, 9.225, 0.0], [0.0, 0.0, 30.0]], "added": ["Br 2.91 7.84 13.49", "Br -2.92 7.83 13.49", "Br 5.33 0.29 13.49", "Br 7.74 4.47 13.49", "Br 2.91 4.46 13.49", "Br 0.01 2.78 13.49"], "others": ["H 0.00 6.15 12.82", "H 2.67 1.52 12.74", "H 8.00 1.55 12.74", "H 5.31 6.15 12.74", "H 5.33 9.22 12.72", "H 5.33 3.07 12.72", "Si 0.00 6.15 11.34", "Si 7.96 4.59 11.27", "Si -2.69 7.71 11.27", "Si 0.00 3.04 11.27", "Si 5.32 0.03 11.27", "Si 2.69 4.60 11.27", "Si 2.69 7.70 11.27", "Si 2.66 1.53 11.27", "Si 5.32 6.15 11.27", "Si 7.99 1.54 11.27", "Si 5.33 9.22 11.25", "Si 5.33 3.07 11.25", "C -0.89 7.70 10.72", "C -0.89 4.60 10.72", "C 1.79 6.15 10.72", "C 1.77 3.08 10.66", "C 1.77 9.22 10.66", "C -3.54 6.15 10.66", "C 1.77 0.01 10.63", "C 4.43 1.54 10.63", "C 4.45 7.69 10.63", "C 7.10 3.07 10.63", "C 9.76 1.53 10.63", "C 4.45 4.61 10.63", "Si -0.89 4.61 8.79", "Si -0.89 7.69 8.79", "Si 1.78 6.15 8.79", "Si 1.77 3.08 8.76", "Si 1.77 9.22 8.76", "Si -3.55 6.15 8.76"]}, "beyond_DFT": {"method": "The RPA is exact exchange and the random-phase approximation's correlation on PBEsol's orbitals, in our DFT code, as single points without spin on the r²SCAN+rVV10 structures, and rSE adds renormalised single excitations. The slabs have one shifted k-point, or 2×2 where that needed a large correction, and 10 Å or more of vacuum, and the response a cutoff of 200 eV, with our DFT code's own corrections for the mesh and that cutoff. A 2×2 mesh moved three such energies by at most 2%, and six with large corrections by 1 to 22% (about 0.02 eV at most). 400 eV moved three on Si(100) by about 1%. These values haven't been checked against measurements.", "k_mesh": "1×1", "reaction": "H(surface) + HBr(g) → Br(surface) + H₂(g)", "mean_from_the_starting_surface_eV": {"RPA": -0.72, "RPA+rSE": -0.81}}, "run_times": ["r²SCAN+rVV10 relaxation of the starting surface in our DFT code, with other functionals' single points (120 atoms): 1,669 s on 16 vCPUs (Intel Xeon).", "r²SCAN+rVV10 relaxations of a gas in our DFT code, with other functionals' single points, 7 runs (2 to 5 atoms): 29 to 682 s each on 8 vCPUs (AMD EPYC, Intel Xeon).", "r²SCAN+rVV10 relaxations with the treatment undone, in our DFT code (120 atoms): 204 s on 16 vCPUs (AMD EPYC).", "r²SCAN+rVV10 relaxations of the surfaces that products leave behind, in our DFT code, with other functionals' single points, 4 runs (115 to 118 atoms): 731 to 4,656 s each on 16 vCPUs (AMD EPYC, Intel Xeon).", "HSE06 single points in our DFT code, from r²SCAN+rVV10's states (120 atoms): 1,717 s on 32 vCPUs (Intel Xeon).", "HSE06 single points in our DFT code, from r²SCAN+rVV10's states, 3 runs (118 to 120 atoms): 39 to 104 s each on one H100.", "basin hopping on the learned potentials PET-MAD-XS and PET-MAD-S (1.6), 2 runs (120 atoms): 1,593 to 2,340 s each on 16 vCPUs (AMD EPYC, Intel Xeon).", "r²SCAN+rVV10 relaxations of a coverage's candidates in our DFT code, with other functionals' single points (120 atoms): 2,205 s on 16 vCPUs (Intel Xeon).", "relaxations with a learned potential, and not DFT, 2 runs (120 atoms): 1 s each on one shared H100.", "the RPA on PBEsol's orbitals, in our DFT code, 3 runs (2 to 120 atoms): 11 to 34 s each on one H100.", "the RPA on PBEsol's orbitals, in our DFT code (2 atoms): 13 s on one H200."]}